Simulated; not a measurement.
{"formula": "Ta3V3Pt2", "space_group": "R32", "property": "Bader charges", "method": {"name": "r²SCAN, with Bader's analysis of the density", "program": "our DFT code", "known_error": "In our tests on over 100 crystals, our DFT code's and VASP's mean charges of an element differed by 0.01 e in the median, and by about 0.3 e at most, in perchlorates, where our DFT code's match a calculation with all the electrons."}, "notes": ["A Bader charge is not an oxidation state: in a salt it's usually smaller, and in an alloy it also counts how the atoms share the space.", "Our own script averages the atoms' charges, and gives any maximum of the density on a bond between two like atoms of a non-metal or metalloid to those atoms.", "Electrons between the atoms, as in an electride, count as an atom's unless the density has a maximum there.", "The values leave out spin–orbit coupling.", "The remaining notes are on the crystal's structure and ground state.", "r²SCAN can give a metal moments that are too large, or that the real one lacks, and can choose the wrong order."], "caution": "The crystal's structure or ground state is in some doubt; see the notes after the results.", "structure": {"cell": {"a": 7.043, "c": 8.716}, "sites": [["Ta", "9d", 0.2569, 0, 0], ["V", "9e", 0.7583, 0, 0.5], ["Pt", "6c", 0, 0, 0.247]], "relaxed_in": "r²SCAN", "starting_structure": "a calculated one from the Open Quantum Materials Database"}, "values": {"mean_charges_e": {"Ta": 0.71, "V": 0.79, "Pt": -2.24}, "mean_basin_volumes_Å3": {"Ta": 15.4, "V": 11.0, "Pt": 22.8}}, "ground_state": {"method": "r²SCAN", "program": "our DFT code", "energy_above_hull_meV_per_atom": 6, "magnetic_order": "ferrimagnetic"}, "notes_on_the_results": {"notes": ["The remaining notes are on the crystal's structure and ground state.", "A non-collinear magnetic order, of which none was calculated, is likely to be lower."]}, "run_times": {"this_property": ["Our DFT code, r²SCAN single point with Bader charges (8 atoms, 700 k-points, spin-polarised): 90 s on 16 vCPUs (AMD EPYC)."]}}